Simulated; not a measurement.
{"formula": "TiMoNi14", "space_group": "P4/mmm", "property": "relaxed structure and formation energy", "method": {"name": "r²SCAN", "program": "dft", "known_error": "On magnetic metals in our tests, it missed measured formation enthalpies by 0.08 eV per atom and volumes by 2% on average. Its competing phases and elements may have used any of our builds. Put on one zero, their energies agreed within 0.13 meV per atom in nine of ten, but about one magnetic run in fifty ended in another state."}, "notes": ["A learned potential took the relaxation's first steps, and DFT finished it. No distortion of lower symmetry was looked for, except any that an order of spins or orbitals brings, so the crystal may be unstable against one.", "The hull is built from a list of measured and predicted phases of these elements, in the same method. Most of those were relaxed by a learned potential and then loosely by DFT, which in a few left the potential's cell as it was.", "In our tests the cohesive energies of 22 transition metals missed by 0.4 eV per atom on average, and a compound carries its elements' errors in proportion.", "The states at the Fermi level are averaged over about 0.1 eV.", "A label such as Ni1 counts that element's sites, in the structure's order.", "The formation energy is relative to ω-Ti (lower in r²SCAN than its usual form), bcc Mo and ferromagnetic fcc Ni.", "Our list of phases has no other structure of this formula, so none was compared.", "r²SCAN can give a metal moments that are too large, or that the real one lacks, and can choose the wrong order."], "caution": "Some of these results are doubtful; see the notes after them.", "structure": {"cell": {"a": 5.003, "c": 7.04}, "sites": [["Ti", "1a", 0, 0, 0], ["Mo", "1c", 0.5, 0.5, 0], ["Ni", "1b", 0, 0, 0.5], ["Ni", "1d", 0.5, 0.5, 0.5], ["Ni", "2e", 0, 0.5, 0.5], ["Ni", "2f", 0, 0.5, 0], ["Ni", "8r", 0.25, 0.25, 0.2552]], "relaxed_in": "r²SCAN", "before_relaxation": {"source": "a calculated one from the Alexandria database", "space_group": "P4/mmm", "cell": {"a": 5.061, "c": 7.103}, "sites": [["Ti", "1a", 0, 0, 0], ["Mo", "1c", 0.5, 0.5, 0], ["Ni", "1b", 0, 0, 0.5], ["Ni", "1d", 0.5, 0.5, 0.5], ["Ni", "2e", 0, 0.5, 0.5], ["Ni", "2f", 0, 0.5, 0], ["Ni", "8r", 0.2503, 0.2503, 0.254]]}}, "values": {"formation_energy_eV_per_atom": -0.095, "energy_above_hull_meV_per_atom": 35, "cohesive_energy_eV_per_atom": 4.81, "band_gap_eV": 0.0, "states_at_fermi_level_per_eV_per_atom": 0.84, "unenhanced_sommerfeld_coefficient_mJ_per_K2_per_mol_of_atoms": 1.98, "density_g_per_cm3": 9.1, "volume_Å3_per_atom": 11.01, "magnetic_order": "ferromagnetic", "kind_of_order_is_decided_in_this_method": false, "net_moment_μB_per_formula_unit": 4.98, "dimensions_of_bonding": 3, "is_polar": false, "nearest_neighbours_Å": {"Ni–Ni": 2.47, "Mo–Ni": 2.5, "Ti–Ni": 2.5}, "neighbours": {"Ti": "12 Ni (4 at 2.50 and 8 at 2.52 Å) [cuboctahedron]", "Mo": "12 Ni (4 at 2.50 and 8 at 2.52 Å) [cuboctahedron]", "Ni1, Ni2 and Ni3": "12 Ni at 2.47 to 2.50 Å [cuboctahedron]", "Ni4": "2 Ti at 2.50 Å, 2 Mo at 2.50 Å and 8 Ni at 2.52 Å [cuboctahedron]", "Ni5": "10 Ni (4 at 2.47, 4 at 2.50 and 2 at 2.52 Å), 1 Mo at 2.52 Å and 1 Ti at 2.52 Å [cuboctahedron]"}, "shortest_distances_of_other_pairs_Å": {"Ti–Mo": 3.54}, "lowest_mixture_of_other_formulas": [{"formula": "Ni", "share_of_atoms": 0.5}, {"formula": "MoNi3", "space_group": "Pmmn", "share_of_atoms": 0.25, "formation_energy_eV_per_atom": -0.054, "structure_is_from": "the Materials Project"}, {"formula": "TiNi3", "space_group": "P6_3/mmc", "share_of_atoms": 0.25, "formation_energy_eV_per_atom": -0.465, "structure_is_from": "the Materials Project"}], "energy_above_that_mixture_meV_per_atom": 35}, "notes_on_the_results": {"notes": ["The magnetic order is undecided, since the lowest states are too close to rank with confidence.", "The search for the ground state has two passes, and its times and messages cover both. That descent is used where it ends clearly lower. The competing phases had no such descent, so a magnetic one may have a lower state too, which would raise the crystal against it.", "The filling of the orbitals can lower the symmetry, and so split sites and k-points that would be equivalent. The space group, polarity and names of k-points here are those of the structure with any slight distortion averaged out. To within 0.01 Å, the relaxed atoms themselves have the space group Pmmm."]}, "run_times": {"relaxation_and_ground_state": ["The learned potential PET-OMat, first guess at the structure, which DFT may not use (16 atoms): 9 s on 4 vCPUs (AMD EPYC).", "r²SCAN single point, 10 runs (spin-polarised): from 99 s (16 atoms, 256 k-points, light settings) to 46 min (32 atoms, 128 k-points, light settings) on 4 vCPUs, summing to 71 min.", "r²SCAN single point, 13 runs (spin-polarised): from 28 s (32 atoms, 128 k-points, light settings) to 9.6 min (16 atoms, 256 k-points, light settings) on 16 vCPUs (AMD EPYC), summing to 40 min.", "r²SCAN single point (32 atoms, 128 k-points, spin-polarised, light settings): 14 min on 32 vCPUs (Intel Xeon).", "r²SCAN relaxation, 3 runs (spin-polarised): from 78 s (16 atoms, 216 k-points, 2 steps) to 6.2 min (32 atoms, 588 k-points, 4 steps) on 16 vCPUs, summing to 9.0 min.", "r²SCAN relaxation (16 atoms, 216 k-points, spin-polarised, 5 steps): 12 min on 4 vCPUs (Intel Xeon).", "r²SCAN single point (16 atoms, 256 k-points, light settings): 12 s on 4 vCPUs (AMD EPYC).", "r²SCAN single point, with its SCF unconverged (16 atoms, 256 k-points, spin-polarised, light settings): 4.9 min on 4 vCPUs (AMD EPYC).", "r²SCAN search for the lowest filling of the orbitals, 3 runs (spin-polarised): from 3.2 min (16 atoms, 64 k-points) to 13 min (32 atoms, 128 k-points, light settings) on 4 vCPUs (Intel Xeon), summing to 28 min.", "r²SCAN relaxation, 2 runs (16 atoms, 216 k-points, spin-polarised): 2.1 min (3 steps) and 4.2 min (5 steps) on 4 vCPUs (Intel Xeon).", "r²SCAN relaxation, 3 runs (spin-polarised): from 79 s (16 atoms, 1,232 k-points, 2 steps) to 12 min (32 atoms, 616 k-points, 5 steps) on 16 vCPUs (Intel Xeon), summing to 15 min.", "r²SCAN single point, 14 runs (light settings): from 28 s (16 atoms, 240 k-points) to 7.8 min (32 atoms, 120 k-points, spin-polarised) on 4 vCPUs (Intel Xeon), summing to 49 min.", "r²SCAN single point with band energies (16 atoms, 1,232 k-points, bands at 246 k-points, spin-polarised): 3.1 min on 16 vCPUs (Intel Xeon).", "Together these used 37 vCPU-hours."]}}